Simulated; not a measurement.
{"formula": "Cs3Sm3ZrS8", "space_group": "R-3m", "property": "refractive index and optical absorption", "method": {"name": "r²SCAN+rVV10 by independent particles, moved to HSE06's gap, without excitons, local fields, phonons or spin–orbit coupling", "program": "our DFT code", "known_error": "We have no test with 4f electrons held in the core, and in our tests on 54 other crystals with direct gaps over 1.2 eV, it missed the refractive index measured below the gap by 3% on average."}, "notes": ["The 4f electrons of Sm are held in the core, so every transition from or to them is missing, and the real crystal can absorb light below these onsets.", "The onsets share the error of HSE06's gap. In our tests on six semiconductors with 4f electrons in the core, HSE06's gap was narrower than the measured one, mostly an edge of absorption, by 0.35 eV on average and by up to 0.6.", "The remaining notes are on the crystal's structure and ground state.", "Sm is calculated as trivalent, with its 4f electrons held in the core, so their moment and levels are left out. Its PAW file is pslibrary's, regenerated with an added f projector that was set by agreement with VASP.", "Sm's empty 4f level may really lie below the conduction band, and narrow the gap.", "The gap in r²SCAN+rVV10 is usually too narrow, unless a real 4f level lies inside it."], "structure": {"cell": {"a": 8.066, "c": 24.484}, "sites": [["Cs", "9d", 0.5, 0, 0.5], ["Sm", "9e", 0.5, 0, 0], ["Zr", "3a", 0, 0, 0], ["S", "6c", 0, 0, 0.2713], ["S", "18h", 0.1556, 0.8444, 0.0592]], "relaxed_in": "r²SCAN+rVV10", "starting_structure": "a calculated one from the Alexandria database"}, "values": {"refractive_index_at_long_wavelengths": 2.22, "electronic_permittivity": 4.91, "refractive_index_at_589_nm": 2.36, "refractive_index_at_589_nm_by_polarisation": {"across c": 2.41, "along c": 2.24}, "birefringence_at_long_wavelengths": 0.123, "birefringence_at_589_nm": 0.167, "abbe_number": null, "onset_of_direct_absorption_at_1_per_μm_eV": 3.11, "onset_above_band_gap_eV": 0.46, "onset_of_direct_absorption_at_10_per_μm_eV": 3.43, "direct_absorption_at_589_nm_per_μm": 0, "efficiency_of_an_ideal_solar_cell_0.5_μm_thick_by_direct_absorption_percent": 3.6}, "ground_state": {"method": "r²SCAN+rVV10", "program": "our DFT code", "energy_above_hull_meV_per_atom": 18, "magnetic_order_without_4f_moments": "none"}, "notes_on_the_results": {"notes": ["Every transition is moved up by 0.58 eV, which makes the least direct gap 2.65 eV, as in HSE06. That is also its band gap.", "The transition across r²SCAN+rVV10's least direct gap, at Γ, is forbidden or nearly so: its Kane energy 2|p|²/m is under 0.01 eV. The first transition at that point whose mean Kane energy is 1 eV or more lies 0.54 eV higher.", "Direct absorption that is under 1 per μm, but can still matter in a thick piece, begins at the least direct gap of 2.65 eV.", "Some polarisation reaches 1 per μm at 3.07 eV, and at 3.28 eV all of them do, a spread of 0.22 eV. By axis, it is first reached at 3.07 eV across c and 3.28 eV along c.", "Up to 10 eV, the mean ε₂, smoothed by 0.1 eV, has peaks of 6.0 at 3.9 eV and 7.2 at 7.5 eV.", "The mean index rises by 0.1298 from 656 to 486 nm, for an Abbe number of 10.5, which doesn't count, since the crystal absorbs at or near those wavelengths.", "Sunlight (AM1.5G) offers 4.5 mA/cm² above the band gap of 2.65 eV, of which a film 500 nm thick on a mirror, with no reflection at its front, absorbs 1.7. With only the radiative loss of a perfect absorber with that gap, a film's efficiency would be 3.6%."]}, "run_times": {"this_property": ["Our DFT code, HSE06 single point with band energies (15 atoms, 25 k-points, bands at 3 k-points): 2.3 min on 16 vCPUs (Intel Xeon).", "Our DFT code, r²SCAN+rVV10 single point with independent-particle optics (15 atoms, 50 k-points, 161 bands, k·p interpolation between the k-points): 35 s on 4 vCPUs (AMD EPYC).", "Our DFT code, r²SCAN+rVV10 single point with independent-particle optics (15 atoms, 50 k-points, 1 k-point for the optics, 49 empty bands): 24 s on 4 vCPUs (AMD EPYC).", "Together these used 40 vCPU-minutes."]}}